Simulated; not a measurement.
{"formula": "Ag4Cl6F", "space_group": "C2", "property": "electric field gradients and quadrupole couplings", "method": {"name": "r²SCAN+rVV10", "program": "dft", "known_error": "In our tests on 74 crystals, 83 quadrupole couplings of various elements lay typically 10% from the measured ones, and within 25% four times in five, though small ones can be far off."}, "notes": ["The gradients are for atoms at rest. Vzz is the tensor's principal value of largest size. A coupling is the size of eQVzz/h, for the isotope's tabulated quadrupole moment Q (Stone, IAEA, INDC(NDS)-0833, 2021). A site's number counts its element's sites in the structure's order."], "caution": "Some of these results are doubtful; see the notes after them.", "structure": {"cell": {"a": 11.261, "b": 7.597, "c": 8.087, "beta": 132.21}, "sites": [["Ag", "2a", 0, 0, 0], ["Ag", "2b", 0, 0.583, 0.5], ["Ag", "4c", 0.223, 0.5485, 0.207], ["Cl", "2a", 0, 0.3106, 0], ["Cl", "2b", 0, 0.9504, 0.5], ["Cl", "4c", 0.2144, 0.5704, 0.4982], ["Cl", "4c", 0.2389, 0.5052, 0.9184], ["F", "2a", 0, 0.7228, 0]], "relaxed_in": "r²SCAN+rVV10", "starting_structure": "a calculated one from the Alexandria database"}, "values": {"sites": {"Ag1": {"Vzz_1e21_V_per_m2": 2.93, "asymmetry": 0.28}, "Ag2": {"Vzz_1e21_V_per_m2": 0.87, "asymmetry": 0.48}, "Ag3": {"Vzz_1e21_V_per_m2": 3.42, "asymmetry": 0.41}, "Cl1": {"Vzz_1e21_V_per_m2": 21.4, "asymmetry": 0.55, "Vzz_axis": "along b (towards a neighbouring Ag)", "isotope": "35Cl", "quadrupole_coupling_size_MHz": 42.4, "highest_NQR_line_MHz": 22.2}, "Cl2": {"Vzz_1e21_V_per_m2": 19.1, "asymmetry": 0.75, "Vzz_axis": "at 18° to its shortest bond (to Ag)", "isotope": "35Cl", "quadrupole_coupling_size_MHz": 37.8, "highest_NQR_line_MHz": 20.6}, "Cl3": {"Vzz_1e21_V_per_m2": 21.9, "asymmetry": 0.37, "Vzz_axis": "at 20° to its shortest bond (to Ag)", "isotope": "35Cl", "quadrupole_coupling_size_MHz": 43.2, "highest_NQR_line_MHz": 22.1}, "Cl4": {"Vzz_1e21_V_per_m2": -15.8, "asymmetry": 0.43, "Vzz_axis": "at 84° to its shortest bond (to Ag)", "isotope": "35Cl", "quadrupole_coupling_size_MHz": 31.3, "highest_NQR_line_MHz": 16.1}, "F": {"Vzz_1e21_V_per_m2": -10.8, "asymmetry": 0.75}}}, "ground_state": {"method": "r²SCAN+rVV10", "program": "dft", "energy_above_hull_meV_per_atom": 56, "magnetic_order": "none"}, "notes_on_the_results": {"notes": ["By Löwdin's projections, Cl1's p orbital along the axis of Vzz holds 1.61 electrons, and the two across it 1.94 each on average; Cl2's p orbital along the axis of Vzz holds 1.64 electrons, and the two across it 1.93 each on average; Cl3's p orbital along the axis of Vzz holds 1.61 electrons, and the two across it 1.94 each on average. These counts move charge from anions to cations, so they compare only between sites with like neighbours, and to about 0.03 electron. In our tests such counts followed large changes of a gradient, but not always those of about 10%.", "At Ag1, Ag2, Ag3 and F, a coarser mesh of k-points may change the gradient by up to a quarter, or by 0.04 × 10²¹ V/m² where it is small.", "The remaining notes are on the crystal's structure and ground state.", "By the formula's charges, there are holes on its Ag or its anions, which r²SCAN+rVV10 may spread too far. So the real crystal may have moments or a gap, as most other salts with such holes do in our calculations."]}, "run_times": {"this_property": ["r²SCAN+rVV10 single point with electric field gradients, 2 runs (11 atoms): 23 s (360 k-points) and 38 s (800 k-points) on 16 vCPUs (Intel Xeon).", "r²SCAN+rVV10 single point (11 atoms, 360 k-points): 39 s on 16 vCPUs (Intel Xeon).", "Together these used 27 vCPU-minutes."]}}